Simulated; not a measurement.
{"formula": "Ga2S3", "space_group": "Cc", "property": "point defect", "of": {"defect": "O on S's site", "site": ["S", "4a", 0.202, 0.0894, 0.6343]}, "method": {"name": "r²SCAN supercell at one k-point, searched from several starting structures in PBEsol, corrected for its size, and set against HSE06's band edges", "program": "VASP 6.6.1, with our DFT code for the band edges and the permittivity, and pydefect 0.10.1 for the correction", "known_error": "This sort of defect wasn't checked systematically, but donors' levels deeper than 0.1 eV were 0.4 eV from measured ones on average, and anion vacancies' 0.6 eV; formation energies were 0.5 eV off for Schottky and Frenkel pairs, nearly all in halides, and a like calculation of neutral oxygen vacancies was 0.8 eV off."}, "notes": ["An electron that might trap itself beside it wasn't sought. Only the nearest neighbours are listed, so longer bonds may be left out.", "The remaining notes are on the crystal's structure and ground state.", "The gap in r²SCAN is typically 20 to 30% too narrow, by our tests."], "caution": "Some of these results are doubtful; see the notes after them.", "values": {"stable_charges": null, "transition_levels": null, "formation_energy_with_fermi_level_at_valence_band_top_eV": null, "formation_energy_with_fermi_level_in_mid_gap_eV": null}, "structure": {"cell": {"a": 11.254, "b": 6.459, "c": 7.059, "beta": 121.07}, "sites": [["Ga", "4a", 0, 0.0663, 0], ["Ga", "4a", 0.159, 0.4024, 0.4902], ["S", "4a", 0.0304, 0.4128, 0.1076], ["S", "4a", 0.202, 0.0894, 0.6343], ["S", "4a", 0.3631, 0.4129, 0.117]], "relaxed_in": "r²SCAN", "starting_structure": "a measured one from the Crystallography Open Database"}, "ground_state": {"method": "r²SCAN", "program": "our DFT code", "energy_above_hull_meV_per_atom": 0, "magnetic_order": "none"}, "notes_on_the_results": {"notes": ["Charges from +2 to −2 were calculated, in a supercell of 50 atoms whose images lie 9.7 Å apart. There, at one mean-value k-point, away from Γ, VASP relaxed 17 defect structures with PBEsol, and then, with r²SCAN, the best at each charge that the defect held. A relaxation stops, often at its first step in the second functional, once it is predicted to gain under 4 meV more in the first or 8 meV in the second, and that gain is counted. One that runs out of steps may have up to 50 meV left. The size correction (after Kumagai and Oba) uses a static permittivity of 7.8 to 11.7 by axis. Of three sites it is on the one that is lowest at a charge of 0, by 0.05 and 0.13 eV in PBEsol. Its other charges were started only there, and on another site its levels may differ.", "The band edges are HSE06's, by our DFT code, 2.9 eV apart. Aligned by the mean electrostatic potential, HSE06's valence-band top lies 0.42 eV below r²SCAN's, and its conduction-band bottom 0.20 eV above r²SCAN's, whose gap is 2.33 eV with the supercell's settings. Unless it is said below, a deep level stays put while those edges move, so its depth changes by that edge's shift.", "The defect's levels aren't settled, since at a charge of +2 the whole cell rearranged. Started from the same rearrangement, the perfect supercell gains nothing that matters in PBEsol, so the rearrangement is the defect's own, and reaches too far for this cell.", "The study goes on without counting those runs of the defect, so none of the numbers below is settled. That leaves no calculated state at a charge of +2, though one there may be stable. It may lie far lower, so any formation energy below may be far too high, and any charge beyond those that were calculated is a guess. As the Fermi level rises through the gap, the defect's charge goes from +1 to 0, then −2. (+1/0) lies 0.17 eV above the valence-band top and 2.78 eV below the conduction-band bottom: its hole traps itself on a pair of S that were 3.67 Å apart. That comes from the closed shell's own orbital, counted from the band edge, which avoids the self-interaction that spreads such a carrier. This level moves with that edge, so HSE06's shift is no part of its depth. This study doesn't try the perfect crystal, which may trap a hole as deeply by itself. (0/−2) lies 2.92 eV above the valence-band top and 0.02 eV below the conduction-band bottom. It takes more than one electron at once (negative U), and there the charge −1 lies 0.33 eV higher.", "At a charge of 0, it has 2 Ga at 1.80 Å, where S had 2 Ga at 2.20 Å, and lies 0.6 Å off the site. At a charge of −2, it has 2 Ga at 1.76 to 1.86 Å, where S had 2 Ga at 2.20 Å, and lies 0.8 Å off the site, and one Ga atom has moved 1.5 Å towards the defect's site. At a charge of +1 the defect has the trapped hole. It is shared by two S, which close from 3.67 to 3.14 Å and hold 40% and 38% of its orbital.", "Formation energy, not settled: 0.53 eV with the Fermi level in mid-gap (0.37 eV at the valence-band top and 0.49 eV at the conduction-band bottom), under the conditions of growth that favour the defect most, with chemical potentials, counted from the elements at 0 K, of −3.08 eV for O and −0.95 eV for S, in equilibrium with solid Ga₂O₃ from the Materials Project.", "At a charge of −2 the defect can capture a hole from the valence-band top, which frees 2.60 eV. Its luminescence isn't settled, since its levels aren't, so these numbers are only for information. The atoms then move, by 10.7 amu^½ Å in mass-weighted distance, and give 1.11 eV to phonons, so the emission peaks at 1.49 eV. Of that relaxation, 0.12 eV is the correction for the cell's size, mostly for the ions' polarisation beyond it. The motion and its forces are only those within the cell. By the forces that set off that motion, the phonons' mean energy is 28 meV, and so the Huang–Rhys factor is 40. That makes the band 0.41 eV wide at half its height in the cold, and 0.59 eV at 300 K. The two states' parabolas cross 0.50 eV up, which is the classical barrier to capture without light. Any error in HSE06's gap passes into these energies. This capture is at the level (−1/−2), 2.60 eV above the valence-band top and 0.35 eV below the conduction-band bottom. That isn't among the levels above, since the state at a charge of −1 misses being stable by 0.33 eV where it comes nearest. In that state, with one unpaired electron and 43% of the atoms' spin on one Ga, it has 2 Ga at 1.78 to 1.84 Å, where S had 2 Ga at 2.20 Å, and lies 0.5 Å off the site.", "At a charge of +2 at least one starting structure didn't settle, or rearranged the whole cell, and is left out. That near the conduction-band bottom, and at so high a charge, (0/−2) may not lie in the gap at all, given the error of the correction for the cell's size.", "These further numbers aren't settled. A state at a charge of +2 isn't counted, since the whole cell rearranged. If it is counted, then by r²SCAN's own states, at +2, 0, −1 and −2, without the trapped one, the uncounted state at a charge of +2 misses being stable by 1.26 eV."]}, "run_times": {"this_property": ["Our DFT code, r²SCAN single point (10 atoms, 48 k-points): 10 s on 4 vCPUs (AMD EPYC).", "Our DFT code, HSE06 single point with band energies (10 atoms, 48 k-points, bands at 3 k-points): 65 s on 16 vCPUs (AMD EPYC).", "Our DFT code, r²SCAN single point with band energies (10 atoms, 100 k-points, bands at 4 k-points): 10 s on 4 vCPUs (AMD EPYC).", "Our DFT code, r²SCAN DFPT Γ-point phonons, permittivity and Born charges with their ground state (10 atoms, 72 k-points, further k-points of its own for the field's response): 42 s on 16 vCPUs (AMD EPYC).", "pydefect, finite-size charge corrections, 26 runs: 2 to 7 s each on 4 vCPUs, summing to 77 s.", "Its runs, timed or not, include those on the perfect crystal, and any on an element, but not those behind its hull of competing phases."]}}